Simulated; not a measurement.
{"formula": "MgNiW2O8", "space_group": "P1", "property": "band gap and magnetic moments under pressure", "method": {"name": "r²SCAN+U (U = 2.4 eV on Ni and 3 eV on W), from cells of slightly less and more volume with the shape and atoms relaxed, at 0 K", "program": "dft", "known_error": "In our tests of r²SCAN on nine mostly stiff crystals without moments, the gap's dE/d ln V was on average 1.0 eV from the measured one and its dE/dP 7 meV per GPa, though a soft crystal's error per GPa can be many times that, and those tests say nothing of a magnet's slopes."}, "notes": ["The slopes leave out spin–orbit coupling, which can change them.", "The remaining notes are on the crystal's structure and ground state.", "In our tests on oxides of divalent Mn or Ni, the gap in r²SCAN with a U was mostly too narrow, by up to 1.8 eV.", "r²SCAN+U can choose the wrong magnetic order, or give one to a crystal that really has none."], "caution": "Some of these results are doubtful; see the notes after them.", "values": {"gap_slope_with_pressure_meV_per_GPa": null, "gap_slope_with_log_volume_eV": null, "least_direct_gap_slope_with_log_volume_eV": null, "log_moment_slope_with_log_volume": 0.02, "hydrostatic_bulk_modulus_GPa": 126}, "structure": {"cell": {"a": 4.919, "b": 5.709, "c": 5.769, "alpha": 69.64, "beta": 88.72, "gamma": 64.58}, "sites": [["Mg", "1a", 0, 0, 0], ["Ni", "1a", 0.5245, 0.9607, 0.6961], ["W", "1a", 0.2961, 0.426, 0.0394], ["W", "1a", 0.7614, 0.482, 0.3871], ["O", "1a", 0.1976, 0.2509, 0.3762], ["O", "1a", 0.2597, 0.2039, 0.8978], ["O", "1a", 0.2964, 0.7228, 0.7941], ["O", "1a", 0.3588, 0.6677, 0.2501], ["O", "1a", 0.7044, 0.2381, 0.1619], ["O", "1a", 0.7483, 0.2008, 0.653], ["O", "1a", 0.7751, 0.7057, 0.5234], ["O", "1a", 0.8587, 0.6876, 0.0411]], "relaxed_in": "r²SCAN+U (U = 2.4 eV on Ni and 3 eV on W)", "starting_structure": "a calculated one from the Materials Project"}, "ground_state": {"method": "r²SCAN+U", "program": "dft", "energy_above_hull_meV_per_atom": 52, "band_gap_eV": 3.75, "band_gap_with_spin_orbit_eV": 3.69, "magnetic_order": "antiferromagnetic"}, "notes_on_the_results": {"notes": ["With 2% less and more volume (steps of 0.02 in ln V), and the shape and atoms relaxed, in the same magnetic order, the pressure changes by +2.65 and −2.38 GPa, which is a bulk modulus of 126 GPa. Each 1% of volume changes a by 0.31%, b by 0.26% and c by 0.46%, and the angles too.", "The r²SCAN+U gap changes by −15 meV when squeezed and by −30 meV when stretched. Those make no single slope. The squeezed side alone gives a dE/d ln V of 0.73 eV and the stretched side −1.50, and neither counts as a result.", "The least direct gap changes by −13 meV when squeezed and by −24 meV when stretched. Those make no single slope. The squeezed side alone gives a dE/d ln V of 0.63 eV and the stretched side −1.19, and neither counts as a result.", "The integral of the spin density's size, which is 0.17 μB per atom, changes by −0.04% when squeezed and by +0.03% when stretched, so d ln m/d ln V is 0.02.", "The remaining notes are on the crystal's structure and ground state.", "Learned potentials relaxed some other structures of this formula and put them higher, and DFT didn't calculate them, so one may still be lower."]}, "run_times": {"this_property": ["r²SCAN+U relaxation in a fixed cell, 9 runs (24 atoms, 160 k-points, spin-polarised): from 2.5 min (3 steps) to 8.8 min (6 steps) on 16 vCPUs (Intel Xeon), summing to 48 min.", "r²SCAN+U single point with band energies, 3 runs (24 atoms, 160 k-points, spin-polarised): from 95 s (bands at 97 k-points) to 3.0 min (bands at 96 k-points) on 16 vCPUs (Intel Xeon), summing to 6.2 min.", "Together these used 15 vCPU-hours."]}}